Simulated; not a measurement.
{"formula": "FePt", "space_group": "P4/mmm", "property": "dilute substitutional solute", "of": {"solute": "Sr"}, "method": {"name": "r²SCAN supercell, relaxed in a fixed cell and corrected for its strain", "program": "dft", "known_error": "In pure non-magnetic metals, plain r²SCAN missed 22 measured heats of solution by 0.13 eV on average and up to 0.5, 32 changes of volume by 0.6 Å³ and up to 3.8, with transition metals' the worst, and 18 bindings with a vacancy by 0.07 eV and up to 0.2, and all three heats at saturation were 0.3 to 0.7 eV too high; no compound was checked; no magnet was checked in this functional."}, "notes": ["One atom of Sr took the place of one of Fe or Pt in a ferromagnetic supercell of 64 atoms that repeats every 10.7 Å, and the atoms were relaxed in the fixed cell. Each of two unlike sites was calculated.", "No site between the atoms was calculated. Each relaxation kept its starting symmetry, so a lower form with less would have been missed. Zero-point motion and the entropy of vibrations are left out.", "The values leave out spin–orbit coupling.", "The remaining notes are on the crystal's structure and ground state.", "r²SCAN can give a metal moments that are too large, or that the real one lacks, and can choose the wrong order."], "caution": "Some of these results are doubtful; see the notes after them.", "values": {"replaces": "Fe", "heat_of_solution_from_its_element_eV": 1.6, "chemical_potential_of_the_replaced_atom_for_that_heat_from_its_element_eV": -0.43, "heat_of_solution_at_saturation_eV": 3.58, "change_of_volume_Å3_per_solute_atom": 16.6}, "structure": {"cell": {"a": 2.732, "c": 3.726}, "sites": [["Fe", "1a", 0, 0, 0], ["Pt", "1d", 0.5, 0.5, 0.5]], "relaxed_in": "r²SCAN", "starting_structure": "a measured one from the Crystallography Open Database"}, "ground_state": {"method": "r²SCAN", "program": "dft", "energy_above_hull_meV_per_atom": 0, "magnetic_order": "ferromagnetic"}, "notes_on_the_results": {"notes": ["Its heat of solution on Fe is 1.60 eV, counted from fcc Sr (space group Fm-3m, ferromagnetic in r²SCAN, unlike the real metal; the moments lower it by about 8 meV per atom). That is for the growth of the host that favours the solute most, with a chemical potential, counted from the element at 0 K, of −0.43 eV for Fe, in equilibrium with solid Fe₃Pt₅ from Alexandria. It would be 2.92 eV on Pt, in the growth that favours each. So those differences aren't site preferences. In a growth in which the host is poorest in Fe, the Sr prefers the site of Fe to that of Pt by 1.68 eV. In a growth in which the host is poorest in Pt, the Sr prefers the site of Fe to that of Pt by 0.96 eV. At saturation the heat on Fe is 3.58 eV, with chemical potentials, counted from the elements at 0 K, of −1.62 eV for Sr and −0.07 eV for Fe, in equilibrium with solid Fe₃Pt from Alexandria and solid SrPt₂ from the Materials Project. That heat depends on how stable solid Fe₃Pt really is, for which only a predicted structure was used. The higher that is, the less dissolves.", "Relaxing moves the nearest atoms: 8 Pt by 0.13 Å outwards on average; 4 Fe by 0.17 Å outwards on average. By the cell's stress and the host's bulk modulus, each atom of Sr would swell the crystal by 16.6 Å³, or 120% of a mean atom's volume. For the fixed cell's strain, 0.14 eV has been taken off its energy there. For so large a misfit, larger cells changed the heats by up to 0.2 eV in our tests. The Sr has next to no moment. It changes the crystal's net moment by −3.86 μB."]}, "run_times": {"this_property": ["Choice of a supercell: 3 s on 16 vCPUs (Intel Xeon).", "r²SCAN single point, 3 runs (2 atoms, 6,144 k-points, spin-polarised): 12 to 16 s each on 4 vCPUs (AMD EPYC), summing to 43 s.", "r²SCAN single point, 3 runs (64 atoms, 192 k-points, spin-polarised): 2.6 to 3.8 min each on 16 vCPUs (AMD EPYC), summing to 9.2 min.", "r²SCAN relaxation in a fixed cell, 4 runs (64 atoms, 16 k-points, spin-polarised): from 68 s (5 steps) to 88 s (7 steps) on 16 vCPUs (AMD EPYC), summing to 5.2 min.", "Together these used 3.9 vCPU-hours.", "Its runs, timed or not, include those on the perfect crystal, but not any shared ones behind its elements' energies and its competing phases."]}}